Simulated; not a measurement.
{"formula": "SrB2O(OH)6·2H2O", "space_group": "P-1", "property": "band gap", "method": {"name": "HSE06, without phonons or spin–orbit coupling, but for the values that name the coupling", "program": "dft"}, "notes": ["Coordinates of k are in the reciprocal axes of the conventional cell."], "structure": {"cell": {"a": 6.679, "b": 7.768, "c": 8.18, "alpha": 68.79, "beta": 68.06, "gamma": 73.55}, "sites": [["Sr", "2i", 0.0989, -0.0028, 0.2287], ["H", "2i", 0.0827, 0.6648, 0.6103], ["H", "2i", 0.1525, 0.2622, 0.4104], ["H", "2i", 0.1711, 0.4158, 0.0353], ["H", "2i", 0.1978, 0.6951, 0.0455], ["H", "2i", 0.2643, 0.5015, 0.2739], ["H", "2i", 0.3076, 0.4357, 0.4713], ["H", "2i", 0.3773, 0.4757, 0.6899], ["H", "2i", 0.4036, 0.9214, 0.4467], ["H", "2i", 0.4128, 0.7677, 0.7009], ["H", "2i", 0.4781, 0.1951, 0.0185], ["B", "2i", 0.1326, 0.3201, 0.8433], ["B", "2i", 0.3598, 0.994, 0.7912], ["O", "2i", 0.0162, 0.2199, 0.4369], ["O", "2i", 0.1054, 0.5999, 0.1243], ["O", "2i", 0.1646, 0.1371, 0.8216], ["O", "2i", 0.2067, 0.2995, 0.9998], ["O", "2i", 0.2436, 0.4616, 0.6784], ["O", "2i", 0.3109, 0.8862, 0.6954], ["O", "2i", 0.3638, 0.4197, 0.3457], ["O", "2i", 0.3748, 0.8685, 0.9746], ["O", "2i", 0.4356, 0.9349, 0.3164]], "relaxed_in": "r²SCAN+rVV10", "starting_structure": "a guess, made by putting other elements into another crystal's structure, and relaxing or resizing it with learned potentials"}, "values": {"band_gap_eV": 7.1, "gap_type": "indirect", "valence_top_at": "zone-boundary point k = (0, 0.5, 0.5)", "conduction_bottom_at": "Γ", "least_direct_gap_eV": 7.18, "least_direct_gap_at": "Γ", "band_gap_with_spin_orbit_eV": 7.1}, "ground_state": {"method": "r²SCAN+rVV10", "program": "dft", "energy_above_hull_meV_per_atom": 0, "band_gap_eV": 5.72, "magnetic_order": "none"}, "notes_on_the_results": {"notes": ["Spin–orbit coupling doesn't change the gap in r²SCAN on this structure, and so is taken not to change HSE06's."], "on_the_method": {"known_error": "In our tests on 19 crystals other than halides to which it gave over 6 eV, HSE06 missed the measured gap, mostly an edge of absorption, by 0.65 eV on average, and was usually too narrow."}}, "run_times": {"this_property": ["HSE06 single point with band energies (44 atoms, 18 k-points, bands at 6 k-points): 31 s on 16 vCPUs (Intel Xeon).", "r²SCAN single point, 2 runs (44 atoms): 4 s (36 k-points) and 17 s (100 k-points) on 16 vCPUs.", "r²SCAN single point with band energies, 2 runs (44 atoms, 36 k-points): 9 s (bands at 30 k-points) and 21 s (bands at 125 k-points) on 16 vCPUs (Intel Xeon).", "r²SCAN+SOC single point with band energies (44 atoms, 36 k-points, with a search for the band edges over many further k-points): 44 s on 16 vCPUs (Intel Xeon).", "Together these used 34 vCPU-minutes.", "Of these, the runs added for a study of the band edges with spin–orbit coupling (methods run: r²SCAN, r²SCAN+SOC) used 25 vCPU-minutes.", "A calculation may also rest on runs that weren't added for it."]}}